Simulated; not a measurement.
{"formula": "In5GaF8", "space_group": "I-4", "property": "electronic permittivity and Born charges", "method": {"name": "HSE06 perturbation theory, with the ions held, on the structure from r²SCAN", "program": "dft", "known_error": "In our tests of HSE06 on 19 crystals without moments, the electronic permittivity was typically 2% from the measured one, and at worst 35% too low."}, "notes": ["The indices and the reflectance, at normal incidence, hold well below the gap and above the vibrations, and the polarisability is by Clausius and Mossotti's relation. A single permittivity is a mean over directions, and the single index and the reflectance follow from the mean electronic permittivity. The principal indices are listed lowest first, and the birefringence is their spread.", "Tensors have x along a and y in the plane of a and b, and a Born tensor is that of the atom at its site's listed position, with a row for each direction of the field. An element's sites are numbered in the structure's order.", "The remaining notes are on the crystal's structure and ground state.", "The gap of a halide in r²SCAN is typically 25 to 35% too narrow, by our tests."], "caution": "Some of these results are doubtful; see the notes after them.", "structure": {"cell": {"a": 7.323, "c": 10.393}, "sites": [["In", "2a", 0, 0, 0], ["In", "8g", 0.0167, 0.2429, 0.6229], ["Ga", "2c", 0, 0.5, 0.25], ["F", "8g", 0.0144, 0.3103, 0.8444], ["F", "8g", 0.0713, 0.313, 0.1532]], "relaxed_in": "r²SCAN", "starting_structure": "a calculated one from the Alexandria database"}, "values": {"electronic_permittivity": 4.09, "refractive_index": 2.02, "principal_refractive_indices": [2.018, 2.026, 2.026], "birefringence": 0.007, "reflectance_below_the_gap": 0.115, "electronic_polarisability_Å3_per_formula_unit": 33.8, "electronic_permittivity_tensor": [[4.1, 0, 0], [0, 4.1, 0], [0, 0, 4.07]], "born_charges_e": [{"site": "In1", "mean": 1.92, "tensor": [[1.94, -0.04, 0], [0.04, 1.94, 0], [0, 0, 1.9]]}, {"site": "In2", "mean": 2.0, "tensor": [[1.25, -0.04, 0.05], [-0.12, 2.79, 1.28], [0.05, 1.25, 1.95]]}, {"site": "Ga", "mean": 3.24, "tensor": [[3.23, -0.03, 0], [0.03, 3.23, 0], [0, 0, 3.27]]}, {"site": "F1", "mean": -1.98, "tensor": [[-2.33, -0.14, 0.01], [-0.04, -1.63, -0.49], [0.02, -0.49, -1.98]]}, {"site": "F2", "mean": -1.31, "tensor": [[-1.25, 0.08, 0.2], [0.02, -1.41, -0.28], [0.21, -0.28, -1.26]]}]}, "ground_state": {"method": "r²SCAN", "program": "dft", "energy_above_hull_meV_per_atom": 87, "magnetic_order": "none"}, "notes_on_the_results": {"notes": ["Those differ slightly, which adds to the error of any difference between the runs, and can by itself fail a check.", "The field's k-mesh was a little too coarse. So HSE06's response is corrected by two thirds of the change that r²SCAN shows from that mesh to a converged one, since HSE06's electronic permittivity changed by about that share in our tests. Uncorrected, the mean electronic permittivity is 4.01.", "The structure's stability wasn't tested in HSE06. In r²SCAN a vibration at Γ is imaginary, at 28i cm⁻¹."]}, "run_times": {"this_property": ["HSE06 single point (14 atoms, 16 k-points): 10 s on 16 vCPUs (AMD EPYC).", "HSE06 DFPT permittivity and Born charges with their ground state (14 atoms, 16 k-points): 14 min on 16 vCPUs (Intel Xeon).", "r²SCAN DFPT permittivity and Born charges with their ground state (14 atoms, 16 k-points): 3.5 min on 4 vCPUs (Intel Xeon).", "r²SCAN DFPT permittivity and Born charges with their ground state (14 atoms, 4×4×4 k-mesh, further k-points of its own for the field's response): 15 s on 16 vCPUs (AMD EPYC).", "Together these used 4.0 vCPU-hours."]}}